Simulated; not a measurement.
{"formula": "HgGeTeO6", "space_group": "P312", "property": "electric field gradients and quadrupole couplings", "method": {"name": "r²SCAN", "program": "dft", "known_error": "These runs use's own PAW data, which differ from the ground state's."}, "notes": ["The gradients are for atoms at rest. Vzz is the tensor's principal value of largest size. A coupling is the size of eQVzz/h, for the isotope's tabulated quadrupole moment Q (Stone, IAEA, INDC(NDS)-0833, 2021).", "Spin–orbit coupling is left out, which can move the gradients at and beside Hg and Te. In our tests it moved some heavy elements' by next to nothing, and Bi's in Bi₂Se₃ by over half.", "We haven't compared a gradient at Hg with measurement, so the known error doesn't cover it.", "The remaining notes are on the crystal's structure and ground state.", "The gap in r²SCAN is typically 20 to 30% too narrow, by our tests."], "structure": {"cell": {"a": 5.08, "c": 4.992}, "sites": [["Hg", "1a", 0, 0, 0], ["Ge", "1d", "1/3", "2/3", 0.5], ["Te", "1f", "2/3", "1/3", 0.5], ["O", "6l", 0.0046, 0.3776, 0.712]], "relaxed_in": "r²SCAN", "starting_structure": "a calculated one, made by putting other elements into a structure from the Materials Project or the Crystallography Open Database and relaxing it with the learned potential PET-OMat"}, "values": {"sites": {"Hg": {"Vzz_1e21_V_per_m2": -6.18, "asymmetry": 0.0, "Vzz_axis": "along c", "isotope": "201Hg", "quadrupole_coupling_size_MHz": 57.8, "highest_NQR_line_MHz": 28.9}, "Ge": {"Vzz_1e21_V_per_m2": 2.0, "asymmetry": 0.0, "isotope": "73Ge", "quadrupole_coupling_size_MHz": 9.49, "highest_NQR_line_MHz": 1.58}, "Te": {"Vzz_1e21_V_per_m2": 4.72, "asymmetry": 0.0}, "O": {"Vzz_1e21_V_per_m2": -11.3, "asymmetry": 0.69, "isotope": "17O", "quadrupole_coupling_size_MHz": 6.97, "highest_NQR_line_MHz": 1.94}}}, "ground_state": {"method": "r²SCAN", "program": "dft", "energy_above_hull_meV_per_atom": 0, "magnetic_order": "none"}, "run_times": {"this_property": ["r²SCAN single point with electric field gradients (9 atoms, 8×8×8 k-mesh): 14 s on 4 vCPUs (Intel Xeon)."]}}